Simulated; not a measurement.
{"material": "amorphous Zn₆₉Hf₂₆Si₅ oxide", "family": "amorphous oxide semiconductors", "design": {"base": "Zn", "second": "Hf", "second_percent": 26, "third": "Si", "third_percent": 5, "fourth": null, "fourth_percent": 0}, "nominal_atomic_percent": {"Hf": 11.26, "O": 56.71, "Si": 2.16, "Zn": 29.87}, "method": "One cell of this glass, which learned potentials quenched from the melt and DFT then relaxed. One cell's values scatter about the glass's. Springs kept the hot anions from pairing. So fast a quench leaves more disorder than a real glass has, and the composition may really crystallise or unmix. VASP then calculated the cells in r²SCAN+rVV10 at one k-point, without spin. A cell counts as relaxed if no force is over 0.15 eV/Å. A learned potential proposes how the ions follow a strain or a field, and directions in which it slides are pinned. That can leave one cell's modulus a fifth too high. The moduli are Voigt's averages, an upper bound. Neighbours are counted within 1.32 times the cation's usual distance to its three nearest anions, and their means are over the cations. The mean bond length averages each kind of bond's median. The formation energy is from the elements' crystals and molecules, whose runs had their own cutoff and k-meshes, with no correction. The electrons' responses are plain r²SCAN's. The spectrum is of independent electrons on a finer mesh, with the empty bands raised by HSE06's shift. Tauc's line is fitted where α is 30,000 to 200,000 per cm, and no gap is given where it ends well below the cells' lowest transitions. The index is at 633 nm, from ε∞ in a finite field, with that spectrum's dispersion.", "check_against_measurements": {"summary": "Against measurements on dense films and bulk glasses of oxides and oxynitrides, this method's mean error, and its root-mean-square error in a change, were: density 1% low and 5% (45 cases); Young's modulus 18% low and 21% (29 cases); index 1% high and 3% (34 cases); dielectric constant κ 3% low and 37% (76 cases); Tauc gap 13% low and 23% (31 cases, and 1 with no value). Over amorphous materials of all sorts, they were 1% high and 2% for 50 bond lengths, and 1% high and 13% for 53 coordination numbers. No formation energy or thermal conductivity was compared.", "properties": {"density": {"bar": "met", "least_change_taken_as_resolved": "12%"}, "Young's modulus": {"bar": "missed, with an error in a change of 21% (23% among films), against a bar of 11% and 64% for predicting no change", "least_change_taken_as_resolved": "26%"}, "refractive index": {"bar": "missed, with an error in a change of 4.1% among films, against a bar of 3.5% and 19% for predicting no change", "least_change_taken_as_resolved": "7%"}, "dielectric constant κ": {"bar": "missed, with an error in a change of 37% (45% among films), against a bar of 15% and 90% for predicting no change", "least_change_taken_as_resolved": "57%"}, "mean bond length": {"bar": "missed, with an error in a change of 2.7% among films, against a bar of 2% and 22% for predicting no change", "least_change_taken_as_resolved": "4%"}, "mean coordination number": {"bar": "missed, with an error in a change of 13% (15% among films), against a bar of 10% and 69% for predicting no change", "least_change_taken_as_resolved": "17%"}}}, "atoms_in_the_cell": {"Hf": 12, "O": 58, "Si": 2, "Zn": 30}, "density_g_per_cm3": 6.87, "youngs_modulus_gpa": 117.296, "mean_coordination": 4.659, "mean_bond_length_angstrom": 2.009, "formation_energy_ev_per_atom": -2.399, "static_dielectric_constant": 15.563, "refractive_index": 2.007, "bulk_modulus_gpa": 115.037, "shear_modulus_gpa": 44.094, "electronic_dielectric_constant": 3.898, "hse06_gap_between_levels_at_gamma_ev": 3.688, "failures": [], "structure_from_the_learned_potential": {"cubic_cell_side_angstrom": 10.752, "positions_angstrom": {"Hf": [[1.388, 6.801, 0.515], [0.409, 1.119, 3.557], [9.51, 8.808, 9.409], [1.562, 4.048, 8.944], [1.041, 1.135, 10.439], [5.755, 2.075, 1.395], [10.24, 3.959, 1.629], [3.996, 9.543, 10.432], [8.137, 3.294, 4.312], [4.576, 7.134, 1.534], [6.421, 5.688, 6.712], [1.64, 5.57, 3.586]], "O": [[3.23, 7.632, 10.574], [10.317, 2.211, 0.602], [6.602, 3.993, 7.811], [5.387, 1.174, 8.023], [2.402, 3.521, 7.098], [10.618, 1.119, 5.833], [1.082, 9.889, 4.335], [10.324, 10.662, 9.863], [4.508, 2.819, 5.671], [4.265, 5.403, 6.524], [8.695, 4.889, 2.812], [1.337, 3.713, 2.451], [0.108, 5.811, 4.852], [8.95, 8.123, 3.193], [5.666, 6.424, 8.62], [5.779, 8.55, 0.433], [5.799, 5.774, 0.703], [0.199, 6.024, 2.087], [0.609, 2.23, 8.595], [0.603, 4.846, 10.637], [2.264, 10.358, 9.781], [2.581, 2.677, 10.29], [7.151, 1.732, 5.162], [2.623, 7.207, 4.282], [2.552, 7.759, 7.41], [1.473, 0.728, 1.781], [9.493, 10.594, 3.149], [6.914, 9.73, 3.372], [10.685, 8.906, 7.537], [5.657, 3.119, 10.363], [8.705, 9.179, 0.487], [5.78, 7.625, 6.064], [4.427, 0.669, 0.358], [9.832, 2.629, 3.307], [8.583, 9.526, 5.468], [4.378, 3.612, 2.257], [2.875, 5.944, 1.77], [2.601, 0.134, 6.972], [4.661, 10.023, 5.203], [2.854, 4.388, 4.627], [3.156, 5.182, 9.388], [0.117, 5.278, 8.009], [9.087, 3.538, 6.074], [6.924, 3.167, 2.545], [7.734, 9.324, 8.392], [8.249, 6.496, 6.627], [2.166, 1.591, 4.453], [1.036, 8.462, 1.559], [8.504, 7.041, 9.512], [3.76, 9.067, 2.081], [4.736, 9.216, 8.684], [8.598, 4.27, 0.006], [5.402, 6.792, 3.278], [6.664, 4.673, 4.926], [7.215, 0.856, 0.741], [4.785, 1.099, 2.958], [0.382, 7.545, 9.714], [8.334, 1.725, 8.73]], "Si": [[3.533, 4.047, 6.056], [8.486, 9.515, 3.86]], "Zn": [[5.946, 0.524, 4.384], [3.651, 2.595, 3.798], [9.541, 6.424, 3.574], [7.48, 3.36, 9.401], [5.1, 4.909, 9.776], [10.51, 9.925, 5.921], [3.682, 7.226, 5.882], [7.036, 0.307, 8.475], [3.293, 0.225, 2.1], [5.558, 8.427, 4.299], [1.572, 1.75, 6.646], [5.472, 4.806, 3.412], [7.056, 9.747, 1.291], [1.768, 9.548, 8.075], [9.606, 5.539, 9.617], [9.754, 5.295, 6.36], [7.344, 4.907, 1.372], [2.79, 10.539, 5.051], [3.809, 7.027, 8.68], [4.305, 1.895, 9.502], [6.148, 2.492, 6.677], [7.623, 8.34, 6.695], [9.632, 2.098, 7.285], [4.509, 10.345, 7.165], [2.805, 3.857, 1.163], [8.887, 1.094, 10.605], [10.067, 9.106, 1.783], [2.07, 8.667, 3.163], [6.702, 7.672, 9.665], [0.772, 7.08, 7.734]]}}, "structure_relaxed_by_dft": {"cubic_cell_side_angstrom": 10.714, "positions_angstrom": {"Hf": [[1.385, 6.761, 0.496], [0.41, 1.171, 3.537], [9.415, 8.798, 9.331], [1.542, 4.02, 8.889], [1.048, 1.101, 10.425], [5.749, 2.027, 1.329], [10.166, 3.974, 1.663], [3.972, 9.496, 10.377], [8.057, 3.286, 4.294], [4.531, 7.125, 1.532], [6.413, 5.694, 6.674], [1.645, 5.521, 3.574]], "O": [[3.213, 7.574, 10.524], [10.309, 2.233, 0.639], [6.613, 4.011, 7.779], [5.373, 1.166, 8.072], [2.273, 3.631, 6.942], [10.569, 1.15, 5.777], [1.062, 9.881, 4.325], [10.241, 10.582, 9.992], [4.467, 2.747, 5.765], [4.271, 5.402, 6.515], [8.6, 4.901, 2.862], [1.343, 3.677, 2.48], [0.156, 5.725, 4.866], [9.005, 8.122, 3.229], [5.661, 6.385, 8.576], [5.722, 8.503, 0.422], [5.846, 5.825, 0.63], [0.201, 5.993, 2.11], [0.641, 2.171, 8.568], [0.62, 4.809, 10.612], [2.22, 10.289, 9.747], [2.57, 2.668, 10.265], [7.119, 1.716, 5.167], [2.617, 7.173, 4.249], [2.521, 7.728, 7.359], [1.486, 0.733, 1.784], [9.458, 10.611, 3.074], [6.912, 9.701, 3.301], [10.657, 8.897, 7.519], [5.646, 3.125, 10.312], [8.612, 8.903, 0.489], [5.734, 7.625, 6.056], [4.373, 0.659, 0.354], [9.814, 2.685, 3.339], [8.525, 9.569, 5.436], [4.48, 3.572, 2.214], [2.881, 5.874, 1.756], [2.611, 0.179, 6.95], [4.639, 9.986, 5.173], [3.13, 4.435, 4.474], [3.134, 5.149, 9.295], [0.098, 5.245, 7.988], [9.0, 3.541, 6.047], [7.137, 2.888, 2.389], [7.792, 9.464, 8.312], [8.212, 6.541, 6.395], [2.174, 1.624, 4.445], [1.051, 8.43, 1.522], [8.444, 6.984, 9.25], [3.737, 9.014, 2.059], [4.667, 9.167, 8.618], [8.581, 4.322, 0.075], [5.364, 6.801, 3.275], [6.534, 4.613, 4.877], [7.083, 0.717, 0.352], [4.811, 1.069, 2.93], [0.323, 7.465, 9.683], [8.325, 1.797, 8.713]], "Si": [[3.547, 4.047, 6.024], [8.483, 9.523, 3.829]], "Zn": [[5.952, 0.503, 4.376], [3.729, 2.516, 3.802], [9.484, 6.403, 3.659], [7.515, 3.444, 9.372], [5.044, 4.859, 9.685], [10.445, 9.913, 5.908], [3.681, 7.256, 5.849], [6.946, 0.355, 8.88], [3.295, 0.206, 2.102], [5.584, 8.423, 4.288], [1.553, 1.774, 6.617], [5.149, 4.888, 3.572], [7.04, 9.67, 1.252], [1.791, 9.519, 8.007], [9.613, 5.564, 9.624], [9.703, 5.276, 6.361], [7.23, 4.806, 1.462], [2.773, 10.519, 5.037], [3.836, 7.045, 8.608], [4.246, 1.908, 9.457], [6.166, 2.438, 6.732], [7.573, 8.387, 6.724], [9.535, 2.066, 7.222], [4.534, 10.349, 7.131], [2.823, 3.806, 1.195], [8.885, 1.215, 10.581], [10.035, 9.064, 1.717], [2.015, 8.639, 3.163], [6.726, 7.279, 9.95], [0.753, 7.051, 7.703]]}}, "run_times": ["melt and quench on the learned potential PET-MAD-S 1.6 (with VASP's single points, to correct its pressure), 6 runs (99 to 102 atoms): 1,685 to 5,227 s each on 16 vCPUs (AMD EPYC, Intel Xeon).", "r²SCAN+rVV10 relaxation in VASP, 6 runs (99 to 102 atoms): 924 to 7,073 s each on 16 vCPUs (AMD EPYC, Intel Xeon).", "r²SCAN response to a field in VASP, 4 runs (99 to 102 atoms): 1,944 to 2,326 s each on 16 vCPUs (AMD EPYC).", "r²SCAN+rVV10 force constants in VASP, 4 runs (99 to 102 atoms): 1,090 to 2,326 s each on 16 vCPUs (AMD EPYC, Intel Xeon).", "r²SCAN+rVV10 elastic constants in VASP, 6 runs (99 to 102 atoms): 2,050 to 3,478 s each on 16 vCPUs (AMD EPYC, Intel Xeon).", "HSE06 levels in VASP, 4 runs (99 to 102 atoms): 217 to 319 s each on 16 vCPUs (AMD EPYC, Intel Xeon).", "r²SCAN optical spectrum in VASP, 4 runs (99 to 102 atoms): 1,742 to 2,259 s each on 16 vCPUs (AMD EPYC)."]}